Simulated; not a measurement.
{"formula": "Ti2Ni9In", "space_group": "P4/mmm", "property": "orbital make-up of the electronic states", "method": {"name": "r²SCAN, with Löwdin's projections of the states", "program": "our DFT code", "known_error": "In our tests on 61 crystals, our DFT code and VASP agreed within 0.05 eV on a centre and 1 point on a share nine times in ten, but another choice of orbitals often changes a share by 10 to 60% of itself, and typically moves a centre by 0.1 eV, or by 0.3 for an early metal's d and 0.7 for a metal's p."}, "notes": ["Our DFT code projects the states on free atoms' orbitals, made orthogonal by Löwdin's method, and our own script averages over energy, so counts and shares are approximate.", "A shell's centre is the mean energy of the middle 80% of its filled states, over all its element's atoms, and its marks are the means around their 10% and 90% points. Its count includes its share of the bonds, so a formally empty shell has one too.", "Energies are from the Fermi level, and states are counted down to −12 eV, or −17 for Ti 3d, In 5s and In 5p. A shell may have gaps between its marks, so its centre is a mean and needn't be a level. Weight in a distant band can pull a mark far out, and the centre too.", "Densities of states are of both spins, and are converged to about 5%, except beside narrow peaks and in dips. Those at the Fermi level are averaged over about 0.1 eV, so beside a steep edge they take in its tail.", "The rest of the states lies in shells that aren't named, such as most elements' outer s, or in no orbital, as between the atoms. Most metals' empty p shells aren't projected on, so their neighbours' counts and shares take in part of that weight.", "These states are calculated without spin–orbit coupling, which would split In 5p."], "caution": "The crystal's structure or ground state is in some doubt; see the notes after the results.", "structure": {"cell": {"a": 3.614, "c": 10.822}, "sites": [["Ti", "2g", 0, 0, 0.3351], ["Ni", "1c", 0.5, 0.5, 0], ["Ni", "2e", 0, 0.5, 0.5], ["Ni", "2h", 0.5, 0.5, 0.3375], ["Ni", "4i", 0, 0.5, 0.1772], ["In", "1a", 0, 0, 0]], "relaxed_in": "r²SCAN", "starting_structure": "a calculated one from the Alexandria database"}, "values": {"filled_shells": {"Ti 3d": {"electrons_per_atom": 2.9, "centre_eV": -2.67, "lower_mark_eV": -4.5, "upper_mark_eV": -0.8}, "Ni 3d": {"electrons_per_atom": 8.9, "centre_eV": -1.91, "lower_mark_eV": -3.5, "upper_mark_eV": -0.6}, "In 5s": {"electrons_per_atom": 1.3, "centre_eV": -6.64, "lower_mark_eV": -9.2, "upper_mark_eV": -1.9}, "In 5p": {"electrons_per_atom": 2.5, "centre_eV": -4.07, "lower_mark_eV": -7.1, "upper_mark_eV": -1.5}}, "states_at_the_fermi_level_per_eV_per_atom": 0.49, "mean_states_per_eV_per_atom_in_ranges_from_the_fermi_level": {"−1.5 to 0 eV": 1.93, "−0.3 to 0 eV": 1.06, "0 to 0.3 eV": 0.24, "0 to 1.5 eV": 0.71}, "shares_at_the_fermi_level_percent": {"Ni 3d": 85, "Ti 3d": 6, "In 5p": 2, "In 5s": 1, "the rest": 7}, "states_at_the_fermi_level_per_eV_per_atom_of_its_element": {"Ti 3d": 0.16, "Ni 3d": 0.55, "In 5s": 0.035, "In 5p": 0.09}}, "ground_state": {"method": "r²SCAN", "program": "our DFT code", "energy_above_hull_meV_per_atom": 18, "magnetic_order": "ferromagnetic", "kind_of_order_is_decided_in_this_method": false}, "notes_on_the_results": {"notes": ["Within 1.5 eV of the Fermi level the density of states, per eV and atom and averaged over about 0.1 eV, is highest (3.11) at −1.15 eV. Within 1.5 eV of the Fermi level it is lowest (0.11) at +0.35 eV.", "The remaining notes are on the crystal's structure and ground state.", "The magnetic order is undecided, since no order with opposed spins was tried. DFT often gives a metal weak moments that the real one lacks, so this one's may not be real."]}, "run_times": {"this_property": ["Our DFT code, r²SCAN single point with density of states (12 atoms, 400 k-points, 1,944-point k-mesh for the density of states, spin-polarised): 1.7 min on 16 vCPUs (Intel Xeon)."]}}